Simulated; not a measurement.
{"formula": "YTh2B6C3", "space_group": "P6/mmm", "property": "Bader charges", "method": {"name": "r²SCAN, with Bader's analysis of the density", "program": "our DFT code", "known_error": "In our tests on over 100 crystals, our DFT code's and VASP's mean charges of an element differed by 0.01 e in the median, and by about 0.3 e at most, in perchlorates, where our DFT code's match a calculation with all the electrons."}, "notes": ["A Bader charge is not an oxidation state: in a salt it's usually smaller, and in an alloy it also counts how the atoms share the space.", "Our own script averages the atoms' charges, and gives any maximum of the density on a bond between two like atoms of a non-metal or metalloid to those atoms.", "Electrons between the atoms, as in an electride, count as an atom's unless the density has a maximum there.", "The values leave out spin–orbit coupling."], "structure": {"cell": {"a": 6.678, "c": 3.697}, "sites": [["Y", "1a", 0, 0, 0], ["Th", "2c", "1/3", "2/3", 0], ["B", "6k", 0.2764, 0, 0.5], ["C", "3g", 0.5, 0, 0.5]], "relaxed_in": "r²SCAN", "starting_structure": "a calculated one, made by putting other elements into a structure from the Materials Project or the Crystallography Open Database and relaxing it with the learned potential PET-OMat"}, "values": {"mean_charges_e": {"Y": 1.67, "Th": 2.08, "B": 0.27, "C": -2.48}, "mean_basin_volumes_Å3": {"Y": 13.2, "Th": 19.6, "B": 8.1, "C": 13.9}}, "ground_state": {"method": "r²SCAN", "program": "our DFT code", "energy_above_hull_meV_per_atom": 0, "magnetic_order": "none"}, "run_times": {"this_property": ["Our DFT code, r²SCAN single point with Bader charges (12 atoms, 832 k-points): 19 s on 4 vCPUs (Intel Xeon)."]}}